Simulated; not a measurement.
{"formula": "CuSeO3·2H2O", "space_group": "P2_12_12_1", "property": "altermagnetism and spin splitting", "method": {"name": "r²SCAN+U (U = 3 eV on Cu)", "program": "dft", "known_error": "Its classing of a given order agreed with a second analysis for all 137 antiferromagnets in our tests, and r²SCAN overstated the largest splitting by 40% in the one metal that we set against photoemission (Yang et al., arXiv:2405.12575)."}, "notes": ["The remaining notes are on the crystal's structure and ground state.", "In our tests on ten oxides and oxychlorides of divalent Cu, the gap in r²SCAN with a U missed measured ones by 0.4 eV on average, and was from 1.0 too narrow to 0.4 too wide.", "r²SCAN+U can choose the wrong magnetic order, or give one to a crystal that really has none."], "structure": {"cell": {"a": 6.616, "b": 7.382, "c": 9.129}, "sites": [["Cu", "4a", 0.2244, 0.0379, 0.4008], ["H", "4a", -0.0097, 0.9484, 0.1565], ["H", "4a", 0.0673, 0.6469, 0.3203], ["H", "4a", 0.119, 0.3159, 0.5554], ["H", "4a", 0.1926, 0.6243, 0.9582], ["Se", "4a", 0.0191, 0.7917, 0.64], ["O", "4a", -0.002, 0.9792, 0.5305], ["O", "4a", 0.0191, 0.8923, 0.8098], ["O", "4a", 0.0481, 0.0632, 0.1877], ["O", "4a", 0.186, 0.2957, 0.4589], ["O", "4a", 0.2256, 0.2187, 0.8603]], "relaxed_in": "r²SCAN+U (U = 3 eV on Cu)", "starting_structure": "a measured one from the Crystallography Open Database"}, "values": {"is_altermagnet": true, "largest_spin_moment_within_a_sphere_μB": 0.73, "wave_type": "d", "mean_splitting_in_the_top_1_eV_of_filled_states_eV": 0.016, "mean_splitting_in_the_bottom_1_eV_of_empty_states_eV": 0.004, "largest_splitting_in_those_filled_states_eV": 0.101, "is_clearly_below_other_sorts_of_order": true, "best_other_order_less_best_altermagnet_meV_per_magnetic_atom": 1.6}, "ground_state": {"method": "r²SCAN+U", "program": "dft", "energy_above_hull_meV_per_atom": 0, "magnetic_order": "antiferromagnetic"}, "notes_on_the_results": {"notes": ["In the calculated order, spins are parallel out to 4.61 Å, and opposed in all of the Cu–Cu pairs at 4.90 Å and in all at 5.48 Å. The real crystal's pattern can be another.", "It is an altermagnet, of d-wave type. No translation or inversion takes one spin's atoms to the other's, but a twofold screw rotation does. So the two spins' bands are split, with a sign that changes across two surfaces through Γ. Of the orders that were searched, the best that isn't an altermagnet lies 1.9 meV per Cu higher. That compares the best order of each sort on the structure and k-points of the search's rougher runs, and so leaves out what each gains by relaxing. An order that alternates from cell to cell is no altermagnet. For each of the 7 distinct ways to double the cell, the one that is most like this order was also run, with no atom moved from this order's own relaxed structure. The lowest of those, which alternates across the (001) planes, lies 1.6 meV per Cu higher. The energy that is given for the best other order counts the lowest of the doubled cells too.", "The splittings leave out spin–orbit coupling, and are between each band and the same band of the other spin at its k-point. A mean splitting is over a mesh of 251 k-points that is skewed to keep off the planes where symmetry allows no splitting. The largest splitting found in the top 1 eV of the filled states is 0.10 eV, between −1.07 and −0.97 eV from the valence top, at a point near k = (0.22, 0.24, 0.46). Bands are paired in order of energy, which understates a splitting where they cross. Here k is in the reciprocal axes of the conventional cell."]}, "run_times": {"this_property": ["r²SCAN+U single point with band energies (44 atoms, 96 k-points, bands at 125 k-points, spin-polarised): 2.3 min on 16 vCPUs (AMD EPYC).", "r²SCAN+U single point, 8 runs (spin-polarised): from 40 s to 75 s (both of those: 88 atoms, 32 k-points) on 16 vCPUs (AMD EPYC), summing to 7.8 min.", "Together these used 2.7 vCPU-hours."]}}